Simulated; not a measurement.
{"formula": "Cd2(SO4)(OH)2", "space_group": "C2/c", "property": "point defect", "of": {"defect": "In on Cd's site"}, "method": {"name": "r²SCAN supercell at one k-point, searched from several starting structures in PBEsol, corrected for its size, and set against HSE06's band edges", "program": "VASP 6.6.1, with our DFT code for the band edges and the permittivity, and pydefect 0.10.1 for the correction"}, "notes": ["Charges from +1 to −1 were calculated, in a supercell of 88 atoms whose images lie 10.1 Å apart. There, at one mean-value k-point, away from Γ, VASP relaxed eleven defect structures with PBEsol, and then, with r²SCAN, the best at each charge that the defect held. A relaxation stops, often at its first step in the second functional, once it is predicted to gain under 4 meV more in the first or 8 meV in the second, and that gain is counted. One that runs out of steps may have up to 50 meV left. The size correction (after Kumagai and Oba) uses a static permittivity of 7.0 to 8.1 by axis.", "The remaining notes are on the crystal's structure and ground state.", "The gap in r²SCAN is typically 20 to 30% too narrow, by our tests."], "caution": "Some of these results are doubtful; see the notes after them.", "structure": {"cell": {"a": 11.602, "b": 7.753, "c": 6.485, "beta": 116.74}, "sites": [["Cd", "8f", 0.2487, 0.0974, 0.1866], ["H", "8f", 0.0904, 0.1398, 0.6931], ["S", "4e", 0, 0.3132, 0.25], ["O", "8f", 0.0417, 0.2056, 0.108], ["O", "8f", 0.1093, 0.4248, 0.4058], ["O", "8f", 0.1816, 0.1335, 0.7995]], "relaxed_in": "r²SCAN", "starting_structure": "a calculated one from the Materials Project"}, "values": {"host_band_gap_eV": 4.57, "stable_charges": [1, 0], "further_charges_may_be_stable": true, "transition_levels": [{"charges": "+1/0", "above_valence_band_eV": null, "below_conduction_band_eV": null}], "formation_energy_with_fermi_level_at_valence_band_top_eV": {"+1": -2.49, "0": null, "-1": 6.12}, "formation_energy_with_fermi_level_in_mid_gap_eV": -0.2, "growth_for_these_energies": {"favours_the_defect": "most", "chemical_potentials_from_elements_at_0_K_eV": {"In": -1.8, "Cd": -0.95}, "in_equilibrium_with": ["solid CdS from the Materials Project", "solid CdSO₄ from the Materials Project", "solid InO(OH) from the Materials Project", "solid In(OH)₃ from the Materials Project"]}, "unpaired_electrons": {"+1": 0, "0": 1}}, "ground_state": {"method": "r²SCAN", "program": "our DFT code", "energy_above_hull_meV_per_atom": 0, "magnetic_order": "none"}, "notes_on_the_results": {"notes": ["Aligned by the mean electrostatic potential, HSE06's valence-band top lies 0.79 eV below r²SCAN's, and its conduction-band bottom 0.43 eV above r²SCAN's, whose gap is 3.35 eV with the supercell's settings. Unless it is said below, a deep level stays put while those edges move, so its depth changes by that edge's shift.", "It isn't known whether the defect can turn negative.", "At a charge of +1, it has 6 O at 2.09 to 2.28 Å and 2 H at 2.56 Å, where Cd had 6 O at 2.20 to 2.41 Å and 2 H at 2.62 Å. At a charge of 0 the defect has the localised electron. 48% of its orbital is on one In, with 25% in all on three O nearby. The In's 6 bonds to O, of 2.09 to 2.28 Å, lengthen by between 0.13 and 0.26 Å.", "At a charge of −1 it or the atoms near it can rearrange, but the best such structure that was found misses being stable by 0.18 eV where it comes nearest: it has 6 O at 2.51 to 2.77 Å and 2 H at 2.81 to 2.88 Å, where Cd had 6 O at 2.20 to 2.41 Å and 2 H at 2.62 Å.", "The following capture's numbers are only for information, and aren't settled, since the energy of one of its two charges isn't. At a charge of 0 the defect can capture a hole from the valence-band top, which frees 3.85 eV. The atoms then move, by 3.1 amu^½ Å in mass-weighted distance, and give 1.48 eV to phonons, so the emission peaks at 2.37 eV. Of that relaxation, 0.42 eV is the correction for the cell's size, mostly for the ions' polarisation beyond it. The motion and its forces are only those within the cell. By the forces that set off that motion, the phonons' mean energy is 63 meV, and so the Huang–Rhys factor is 23. That makes the band 0.72 eV wide at half its height in the cold, and 0.79 eV at 300 K. The two states' parabolas cross 0.95 eV up, which is the classical barrier to capture without light. Any error in HSE06's gap passes into these energies.", "At a charge of 0 the electron is loosely trapped. In our tests such ones came out up to 1.1 eV deeper than in HSE06, so that charge's energy and levels aren't settled.", "These numbers aren't settled, and are only for information. With the Fermi level at the valence-band top, the formation energy came out at 1.37 eV at a charge of 0. A localised carrier's energy is from an orbital of the distorted cell without it, and moves with its band edge from r²SCAN to HSE06. Counted from the valence-band top, the runs put the level (+1/0) at 3.85 eV.", "H₂ and O₂ are taken as no richer than at 1000 K and 1 bar, and all else is at 0 K. With the Fermi level less than 2.49 eV above the valence-band top its energy is below zero, so it would form until it had pushed the Fermi level back.", "Only the nearest neighbours are listed, so longer bonds may be left out. HSE06 often makes so wide a gap too narrow, by a few tenths of an eV or, in the widest, by over 2 eV, so levels may lie further from one edge or both than is given, and one just inside the true gap may be missed. The edges' error also passes into the formation energies of charged states, and of those with a shallow or localised carrier."], "on_the_method": {"known_error": "Twenty donors' levels were 0.15 eV from measured ones on average, but the seven deeper than 0.1 eV were 0.4 off and the worst 1.4; formation energies were 0.5 eV off for Schottky and Frenkel pairs, nearly all in halides, and a like calculation of neutral oxygen vacancies was 0.8 eV off."}}, "run_times": {"this_property": ["Our DFT code, r²SCAN single point (22 atoms, 36 k-points): 15 s on 4 vCPUs (Intel Xeon).", "Our DFT code, HSE06 single point with band energies (22 atoms, 3×3×3 k-mesh, bands at 1 k-point): 52 s on 16 vCPUs (AMD EPYC).", "Our DFT code, r²SCAN single point with band energies (22 atoms, 75 k-points, bands at 4 k-points): 21 s on 4 vCPUs (Intel Xeon).", "Our DFT code, r²SCAN DFPT Γ-point phonons, permittivity and Born charges with their ground state (22 atoms, 36 k-points, further k-points of its own for the field's response): 46 s on 16 vCPUs (AMD EPYC).", "pydefect, finite-size charge corrections, 16 runs: 2 to 4 s each on 4 vCPUs, summing to 43 s.", "Its runs, timed or not, include those on the perfect crystal, and any on an element, but not those behind its hull of competing phases."]}}